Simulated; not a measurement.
{"formula": "Ba3Fe2NpO9", "space_group": "P-3m1", "property": "magnetic ordering temperature, exchange couplings and magnons", "method": {"name": "r²SCAN linear response, with a classical Monte Carlo", "program": "The DFT code and UppASD 6.0.2", "known_error": "On insulators it came within a fifth of the measured ordering temperature for 10 of 16 in our first test, but within a quarter for only 3 of 11 in a second, where it gave 0.5 to 5 times the measured one."}, "notes": ["The spins are turned slightly, with all the electrons free to relax, and the energy is mapped on E = −Σ J e·e over pairs of unit vectors, so a positive J favours parallel spins.", "The response is on a k-mesh of 50 points, with 312 empty bands and a smearing of 0.05 eV.", "The response leaves out the U with which the crystal was relaxed.", "The Curie–Weiss temperature is much rougher than an ordering temperature, and can have the wrong sign where couplings compete.", "For Cr, Mn, Fe and Ni, r²SCAN's couplings are about 1.1 to 1.7 times too strong (judging by Alaei et al., arXiv:2504.15764). Classical spins order too low, which partly hides that in the temperature.", "The remaining notes are on the crystal's structure and ground state.", "The ground state's moments on neptunium are the spins alone, without the orbital moments that spin–orbit coupling brings. The real moments on neptunium, and their order, may be quite different, or they may vanish.", "In our tests on oxides, the gap in r²SCAN with a U missed measured ones by 0.5 eV on average, and was about as often too wide as too narrow.", "With spin–orbit coupling a gap in r²SCAN+U is usually too narrow, so it needn't be nearer the real one than the gap without.", "r²SCAN+U can choose the wrong magnetic order, or give one to a crystal that really has none."], "caution": "The crystal's structure or ground state is in some doubt; see the notes after the results.", "structure": {"cell": {"a": 5.801, "c": 7.171}, "sites": [["Ba", "1a", 0, 0, 0], ["Ba", "2d", "1/3", "2/3", 0.3182], ["Fe", "2d", "1/3", "2/3", 0.8551], ["Np", "1b", 0, 0, 0.5], ["O", "3e", 0.5, 0, 0], ["O", "6i", 0.1674, 0.8326, 0.6676]], "relaxed_in": "r²SCAN+U (U = 2.5 eV on Fe and 1 eV on Np)", "starting_structure": "a calculated one from the Alexandria database"}, "values": {"neel_temperature_K": null}, "ground_state": {"method": "r²SCAN+U", "program": "dft", "energy_above_hull_meV_per_atom": 0, "magnetic_order": "antiferromagnetic"}, "notes_on_the_results": {"notes": ["Because of the f moments of Np, none of the figures below is given as a value.", "In this calculation it is an insulator. Its spins are Fe 4.65 and Np 1.18 μB, with what they induce around them. Spin–orbit coupling is left out, and the functional describes the f moments of Np badly, so what follows may be far from the truth.", "The chief couplings in meV, each with the first atom's number of such neighbours and how their spins lie: Fe–Fe −67.6 (3 at 3.94 Å, opposed), −1.4 (6 at 5.80 Å, parallel), −1.6 (3 at 6.10 Å, parallel); Fe–Np +17.2 (3 at 4.21 Å, parallel).", "All of one atom's couplings add up to: Fe +246, Np +110 meV. In such a sum each counts as positive where it favours this order. The model fades them out between 7 and 14 Å, and each sum is of the faded ones, though the chief couplings are given whole. In the model, parallel spins lie 139 meV per spin above this order, with the structure held.", "In the model this order is stable against every small turn, so no spiral, canting or other order lies lower.", "In a classical Monte Carlo (UppASD) it orders at 515 K, against 847 K in mean field. The Curie–Weiss temperature is −704 K for these classical spins.", "Magnons, by UppASD's linear spin-wave theory without anisotropy: their band is 218 meV wide, and long waves travel at 34 km/s in the fastest direction and 28 in the slowest.", "With the same couplings, quantum spins that all had one S would have mean-field and Curie–Weiss temperatures (S + 1)/S times as large as these classical ones. But the model's moments differ in size, and if the real spins do too, no such factor holds.", "The remaining notes are on the crystal's structure and ground state.", "The ground state's band edges weren't searched for again with spin–orbit coupling, so its gap with that may be too wide."]}, "run_times": {"this_property": ["r²SCAN single point (30 atoms, 50 k-points, spin-polarised, light settings): 27 s on 16 vCPUs (Intel Xeon).", "r²SCAN single point with exchange couplings (30 atoms, 50 k-points, spin-polarised): 8.3 min on 16 vCPUs (Intel Xeon).", "UppASD, classical Heisenberg Monte Carlo temperature scan with the model's ground state and spin waves (6 spins and 510 couplings per cell, supercells of some thousands of spins): 22 s on 16 vCPUs (AMD EPYC).", "Together these used 2.4 vCPU-hours."]}}